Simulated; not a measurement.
{"formula": "ZnGa2Te2Se2", "space_group": "P1", "property": "large polarons", "method": {"name": "r²SCAN+rVV10, by Fröhlich's model and Feynman's solution of it, from the band masses, the Born charges and the vibrations at Γ, with the response to a field in r²SCAN", "program": "dft", "known_error": "In our tests on six simple semiconductors and halides, the electrons' coupling lay within 20% of the value that follows from measurements in five (listed by Devreese, arXiv:cond-mat/0004497) and was half of it in CuCl (whose measured phonon we took from memory), and holes, edges of d or f bands and compounds of Pb, Bi or Po weren't tested."}, "notes": ["Spin–orbit coupling is left out. Where an edge is made of the levels of Te or Se, other than s levels, it can change that carrier's mass severalfold, and the other values change with the mass.", "Masses are in electron masses, at the polar phonons' energy from each band edge, and α is the Fröhlich coupling. The model leaves out short-range forces, which can trap a carrier whatever its α.", "Here k is in the reciprocal vectors of the cell that is given.", "The remaining notes are on the crystal's structure and ground state.", "The gap in r²SCAN+rVV10 is typically 20 to 30% too narrow, by our tests.", "With spin–orbit coupling a gap in r²SCAN+rVV10 is usually too narrow, so it needn't be nearer the real one than the gap without."], "caution": "Some of these results are doubtful; see the notes after them.", "structure": {"cell": {"a": 5.717, "b": 5.787, "c": 6.928, "alpha": 113.6, "beta": 113.98, "gamma": 90.07}, "sites": [["Zn", "1a", 0, 0, 0], ["Ga", "1a", 0.2722, 0.7675, 0.4973], ["Ga", "1a", 0.4993, 0.535, 0.9952], ["Te", "1a", 0.0995, 0.1506, 0.7246], ["Te", "1a", 0.868, 0.3905, 0.2714], ["Se", "1a", 0.3942, 0.9025, 0.2544], ["Se", "1a", 0.6319, 0.6291, 0.7386]], "relaxed_in": "r²SCAN+rVV10", "starting_structure": "a calculated one from the Open Quantum Materials Database"}, "values": {"electron_frohlich_coupling": null, "electron_polaron_binding_meV": null, "electron_polaron_mass_m_e": null, "hole_frohlich_coupling": 0.602, "hole_polaron_binding_meV": 16, "hole_polaron_mass_m_e": 0.47, "mean_longitudinal_polar_phonon_meV": 27}, "ground_state": {"method": "r²SCAN+rVV10", "program": "dft", "energy_above_hull_meV_per_atom": 15, "magnetic_order": "none"}, "notes_on_the_results": {"notes": ["ε∞ is 8.04 and ε₀ is 10.9, and 1/ε∞ − 1/ε₀, as a mean over directions, is 0.0327. The longitudinal polar modes that screen most lie between 19 and 32 meV.", "Electrons, at Γ: the conductivity mass is 0.16, and α uses ⟨√m⟩² = 0.16. Summed over the polar modes, α is 0.30, and with a mean phonon of 27 meV the length √(ħ/2mω) is 29.8 Å. The polaron is bound by 8.1 meV, and its mass is 0.17. None of these numbers for the electrons counts as a value, since in r²SCAN+rVV10 another valley at the zone-boundary point k = (0.5, −0.5, 0), or a flat stretch of the band, lies within 0.05 eV of their edge, and the model leaves that out.", "Holes, at Γ: the conductivity mass is 0.39, and α uses ⟨√m⟩² = 0.62. Summed over the polar modes, α is 0.60, and with a mean phonon of 27 meV the length √(ħ/2mω) is 15.2 Å. The polaron is bound by 16.2 meV, and its mass is 0.47. With the band's anisotropy, the coupling adds to the polaron's mass, to first order, as α = 0.99 would in a round band. By direction and band, the masses run from about 0.11 to 11 or more, so one mass stands for them only roughly.", "Each band within 0.12 eV of an edge is calculated out to 0.4 Å⁻¹ from it, and interpolated smoothly between the calculated directions. The conductivity mass is from the carriers' mean squared speed in those bands, by Boltzmann's weights. Their kT is set to two fifths of the phonons' energy, so that a parabolic band's current would be carried at that energy.", "For the coupling and the range of masses, a band is taken as a parabola in each direction, which understates α and the polaron's mass where it flattens further out. Where it doesn't reach the phonons' energy, the parabola is fitted where it comes nearest to that, and is rough. In the coupling, a split-off band counts by its Boltzmann factor at 300 K, or is left out if it's over 0.04 eV away and flat in some direction. A polaron's mass is the conductivity mass times the factor that Feynman's whole solution gives for the ellipsoid that best fits its band."]}, "run_times": {"this_property": ["r²SCAN+rVV10 finite-difference Γ-point phonons with their ground state (7 atoms, 96 k-points): 2.4 min on 16 vCPUs (AMD EPYC).", "r²SCAN DFPT permittivity and Born charges with their ground state (7 atoms, 96 k-points, 294-point k-mesh for the density and further k-points of its own for the field's response): 2.7 min on 16 vCPUs (AMD EPYC).", "r²SCAN+rVV10 single point with band energies (7 atoms, 4×4×4 k-mesh, bands at 189 k-points): 10 s on 16 vCPUs (AMD EPYC).", "r²SCAN+rVV10 single point with band energies, 6 runs (7 atoms, 4×4×4 k-mesh): from 13 s (bands at 15 k-points) to 20 s (bands at 44 k-points) on 4 vCPUs (AMD EPYC), summing to 98 s.", "r²SCAN+rVV10 single point with band energies (7 atoms, 4×4×4 k-mesh, bands at 190 k-points): 79 s on 4 vCPUs (Intel Xeon).", "Together these used 97 vCPU-minutes."]}}